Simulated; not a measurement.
{"formula": "BaSn", "space_group": "Cmcm", "property": "surface energy and work function", "of": {"face": "(0 0 1)", "termination": "half a plane of BaSn, with BaSn at 2.35 Å beneath it as cut"}, "method": {"name": "r²SCAN on a slab", "program": "dft", "known_error": "In our r²SCAN tests, work functions were 0.2 eV too low on average and up to 0.7 (37 faces of 16 crystals), and five elements' mean surface energies within 21% of measurement; compounds' are untested."}, "notes": ["The surface stress is rough: in our test on one face of a metal, it went from 0.8 to 1.9 N/m with the mesh and the thickness.", "The cut leaves half of one plane on each side, and a face that ends in a whole plane can have very different values.", "The cut breaks 14.7 Ba–Sn (3.66 to 3.75 Å), 8.8 Ba–Ba (4.13 to 4.61 Å) and 2.9 Sn–Sn (2.98 Å) bonds per nm², for the two new faces together.", "The slab is bare and stoichiometric. A learned potential (PET-OMat) chose its cut and starting positions, from which r²SCAN relaxed it. A reconstruction may have been missed, and no other thickness was tried.", "The values leave out spin–orbit coupling."], "structure": {"cell": {"a": 5.374, "b": 12.63, "c": 4.708}, "sites": [["Ba", "4c", 0, 0.1344, 0.25], ["Sn", "4c", 0, 0.4274, 0.25]], "relaxed_in": "r²SCAN", "starting_structure": "a measured one from the Crystallography Open Database", "slab": {"atoms": 24, "thickness_A": 14.1, "surface_cell": {"a": 6.86, "b": 10.24, "gamma": 75.0}}}, "values": {"surface_energy_J_per_m2": 0.59, "work_function_eV": 2.92, "tensile_surface_stress_averaged_over_directions_N_per_m": 0.6, "outer_atoms_move_out_from_slab_middle_A": {"Ba": -0.05, "Sn": -0.2}}, "ground_state": {"method": "r²SCAN", "program": "dft", "energy_above_hull_meV_per_atom": 0, "magnetic_order": "none"}, "notes_on_the_results": {"notes": ["The slab has a gap of 0.14 eV, at whose middle the Fermi level is taken.", "Another cut of this face gives 0.53 J/m²."]}, "run_times": {"this_property": ["The learned potential PET-OMat, first guess at the structure, which DFT may not use (4 atoms): 9 s on 4 vCPUs (AMD EPYC).", "The learned potential PET-OMat, screening and relaxations of candidate slabs, 3 runs (at most 112 atoms): from 20 s (1 face) to 56 s (12 faces) on 16 vCPUs (AMD EPYC), summing to 97 s.", "r²SCAN relaxation in a fixed cell, 4 runs (cell with vacuum): from 9 s (12 atoms, 49 k-points, 4 steps) to 57 s (24 atoms, 24 k-points, 4 steps) on 16 vCPUs (AMD EPYC), summing to 98 s.", "r²SCAN single point, 4 runs: from 19 s (4 atoms, 1,452 k-points) to 31 s (8 atoms, 132 k-points, cell with vacuum) on 4 vCPUs (AMD EPYC), summing to 98 s.", "r²SCAN single point, 4 runs: from 17 s (12 atoms, 96 k-points, cell with vacuum) to 97 s (24 atoms, 48 k-points, cell with vacuum) on 16 vCPUs (AMD EPYC), summing to 2.6 min.", "r²SCAN single point with band energies (24 atoms, 48 k-points, bands at 17 k-points, cell with vacuum): 2.4 min on 16 vCPUs (AMD EPYC).", "Together these used 2.3 vCPU-hours.", "These runs were for 4 cuts of its faces together."]}}